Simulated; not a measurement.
{"formula": "RbLiMgPo2", "space_group": "I-4m2", "property": "electric field gradients and quadrupole couplings", "method": {"name": "r²SCAN+rVV10", "program": "dft", "known_error": "In our tests on 74 crystals, 83 quadrupole couplings of various elements lay typically 10% from the measured ones, and within 25% four times in five, though small ones can be far off."}, "notes": ["The gradients are for atoms at rest. Vzz is the tensor's principal value of largest size. A coupling is the size of eQVzz/h, for the isotope's tabulated quadrupole moment Q (Stone, IAEA, INDC(NDS)-0833, 2021).", "Spin–orbit coupling is left out, which can move the gradients at and beside Po. In our tests it moved some heavy elements' by next to nothing, and Bi's in Bi₂Se₃ by over half.", "We haven't compared a gradient at Po with measurement, so the known error doesn't cover it.", "The remaining notes are on the crystal's structure and ground state.", "Nearly all the compounds of Po from which the hull is built are copies of like elements' compounds, so a missing competing phase is likelier than usual.", "Without spin–orbit coupling, the gap in r²SCAN+rVV10 of a compound of Pb, Bi or Po can be far wider than the real one, as it is in PbTe and Bi₂Te₃.", "With spin–orbit coupling a gap in r²SCAN+rVV10 is usually too narrow, so it needn't be nearer the real one than the gap without."], "values": {"sites": {"Rb": {"Vzz_1e21_V_per_m2": -0.128, "asymmetry": 0.0, "isotope": "87Rb", "quadrupole_coupling_size_MHz": 0.412, "highest_NQR_line_MHz": 0.206}, "Li": {"Vzz_1e21_V_per_m2": -0.012, "asymmetry": 0.0, "isotope": "7Li", "quadrupole_coupling_size_MHz": 0.011, "highest_NQR_line_MHz": 0.006}, "Mg": {"Vzz_1e21_V_per_m2": 0.25, "asymmetry": 0.0, "Vzz_axis": "along c", "isotope": "25Mg", "quadrupole_coupling_size_MHz": 1.22, "highest_NQR_line_MHz": 0.365}, "Po": {"Vzz_1e21_V_per_m2": -23.2, "asymmetry": 0.55}}}, "structure": {"cell": {"a": 4.662, "c": 15.455}, "sites": [["Rb", "2a", 0, 0, 0], ["Li", "2c", 0, 0.5, 0.25], ["Mg", "2d", 0, 0.5, 0.75], ["Po", "4e", 0, 0, 0.3611]], "relaxed_in": "r²SCAN+rVV10", "starting_structure": "a guess, made by putting other elements into another crystal's structure, with its cell estimated from like compounds, by learned potentials and a fit to DFT's volumes"}, "ground_state": {"method": "r²SCAN+rVV10", "program": "dft", "energy_above_hull_meV_per_atom": 0, "magnetic_order": "none"}, "run_times": {"this_property": ["r²SCAN+rVV10 single point with electric field gradients (5 atoms, 243 k-points): 20 s on 4 vCPUs (Intel Xeon)."]}}